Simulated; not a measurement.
{"formula": "Sr6ZnGa3", "space_group": "P2_1/m", "property": "electric field gradients and quadrupole couplings", "method": {"name": "r²SCAN", "program": "dft", "known_error": "In our tests on 74 crystals, 83 quadrupole couplings of various elements lay typically 10% from the measured ones, and within 25% four times in five, though small ones can be far off."}, "notes": ["The gradients are for atoms at rest. Vzz is the tensor's principal value of largest size. A coupling is the size of eQVzz/h, for the isotope's tabulated quadrupole moment Q (Stone, IAEA, INDC(NDS)-0833, 2021). A site's number counts its element's sites in the structure's order."], "caution": "Some of these results are doubtful; see the notes after them.", "values": {"sites": {"Sr1": {"Vzz_1e21_V_per_m2": 3.27, "asymmetry": 0.7, "isotope": "87Sr", "quadrupole_coupling_size_MHz": 24.1, "highest_NQR_line_MHz": 3.85}, "Sr2": {"Vzz_1e21_V_per_m2": 6.96, "asymmetry": 0.4, "isotope": "87Sr", "quadrupole_coupling_size_MHz": 51.3, "highest_NQR_line_MHz": 8.44}, "Sr3": {"Vzz_1e21_V_per_m2": 3.74, "asymmetry": 0.26, "isotope": "87Sr", "quadrupole_coupling_size_MHz": 27.6, "highest_NQR_line_MHz": 4.58}, "Sr4": {"Vzz_1e21_V_per_m2": -4.76, "asymmetry": 0.38, "isotope": "87Sr", "quadrupole_coupling_size_MHz": 35.1, "highest_NQR_line_MHz": 5.79}, "Sr5": {"Vzz_1e21_V_per_m2": 5.03, "asymmetry": 0.14, "isotope": "87Sr", "quadrupole_coupling_size_MHz": 37.1, "highest_NQR_line_MHz": 6.17}, "Sr6": {"Vzz_1e21_V_per_m2": -4.52, "asymmetry": 0.84, "isotope": "87Sr", "quadrupole_coupling_size_MHz": 33.4, "highest_NQR_line_MHz": 5.23}, "Zn": {"Vzz_1e21_V_per_m2": -4.11, "asymmetry": 0.38, "isotope": "67Zn", "quadrupole_coupling_size_MHz": 12.1, "highest_NQR_line_MHz": 3.54}, "Ga1": {"Vzz_1e21_V_per_m2": 2.03, "asymmetry": 0.68, "Vzz_axis": "at 76° to its shortest bond (to Ga)", "isotope": "69Ga", "quadrupole_coupling_size_MHz": 8.39, "highest_NQR_line_MHz": 4.5}, "Ga2": {"Vzz_1e21_V_per_m2": 5.73, "asymmetry": 0.31, "Vzz_axis": "along b", "isotope": "69Ga", "quadrupole_coupling_size_MHz": 23.7, "highest_NQR_line_MHz": 12.0}, "Ga3": {"Vzz_1e21_V_per_m2": 5.18, "asymmetry": 0.85, "Vzz_axis": "at 59° to its shortest bond (to Ga)", "isotope": "69Ga", "quadrupole_coupling_size_MHz": 21.4, "highest_NQR_line_MHz": 11.9}}}, "structure": {"cell": {"a": 11.386, "b": 4.406, "c": 14.999, "beta": 107.5}, "sites": [["Sr", "2e", -0.005, 0.25, 0.3827], ["Sr", "2e", 0.2133, 0.25, 1.0182], ["Sr", "2e", 0.3933, 0.25, 0.3732], ["Sr", "2e", 0.3087, 0.25, 0.619], ["Sr", "2e", 0.5903, 0.25, 0.1354], ["Sr", "2e", 0.8881, 0.25, 0.7897], ["Zn", "2e", 0.5972, 0.25, 0.8041], ["Ga", "2e", 0.1766, 0.25, 0.7872], ["Ga", "2e", 0.7709, 0.25, 0.5468], ["Ga", "2e", 0.8894, 0.25, 0.1514]], "relaxed_in": "r²SCAN", "starting_structure": "a guess, made by putting other elements into a known structure and scaling its cell"}, "ground_state": {"method": "r²SCAN", "program": "dft", "energy_above_hull_meV_per_atom": 62, "magnetic_order": "none"}, "notes_on_the_results": {"notes": ["By Löwdin's projections, Ga1's p orbital along the axis of Vzz holds 0.86 electrons, and the two across it 0.80 each on average; Ga2's p orbital along the axis of Vzz holds 0.72 electrons, and the two across it 0.93 each on average; Ga3's p orbital along the axis of Vzz holds 0.79 electrons, and the two across it 0.82 each on average. These counts move charge from anions to cations, so they compare only between sites with like neighbours, and to about 0.03 electron. In our tests such counts followed large changes of a gradient, but not always those of about 10%.", "At Sr1, Sr2, Sr3, Sr4, Sr5, Sr6 and Zn, a coarser mesh of k-points may change the gradient by up to a quarter, or by 0.04 × 10²¹ V/m² where it is small.", "Where the asymmetry is near 1, Vzz's sign and axis say little.", "The remaining notes are on the crystal's structure and ground state.", "The crystal's relaxation moved far from the starting structure."]}, "run_times": {"this_property": ["r²SCAN single point with electric field gradients, 2 runs (20 atoms): 50 s (288 k-points) and 66 s (140 k-points) on 16 vCPUs.", "r²SCAN single point (20 atoms, 140 k-points): 41 s on 16 vCPUs (AMD EPYC).", "Together these used 42 vCPU-minutes."]}}